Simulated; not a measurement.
{"formula": "YFeRh4Ga2", "space_group": "P4/mmm", "property": "plasma frequency and Fermi velocity", "method": {"name": "r²SCAN", "program": "The DFT code and BoltzTraP2 26.3.1", "known_error": "In our tests on 28 metals, its plasma frequencies missed the measured ones by 13% in the median and were mostly too high, most of all in the magnets Fe and FeSn, at 1.7 and 2.6 times the measured."}, "notes": ["BoltzTraP2 interpolated the bands from 168 irreducible k-points. The sums over the Fermi surface are at 300 K, without spin–orbit coupling. The plasma frequency is Drude's, unscreened. All electrons are taken to have one mean free path λ, which isn't calculated. Correlations that make electrons heavier are left out.", "These are the figures of the magnetic order that is given, and can change much with that order.", "The remaining notes are on the crystal's structure and ground state.", "r²SCAN puts the magnetic metals Cr, Fe and Co too low in energy beside many of their compounds, so one that has been made can seem unstable, most of all where that element is among its competing phases.", "r²SCAN can give a metal moments that are too large, or that the real one lacks, and can choose the wrong order."], "caution": "The crystal's structure or ground state is in some doubt; see the notes after the results.", "structure": {"cell": {"a": 4.295, "c": 6.468}, "sites": [["Y", "1a", 0, 0, 0], ["Fe", "1d", 0.5, 0.5, 0.5], ["Rh", "4i", 0, 0.5, 0.2749], ["Ga", "1b", 0, 0, 0.5], ["Ga", "1c", 0.5, 0.5, 0]], "relaxed_in": "r²SCAN", "starting_structure": "a calculated one from the Open Quantum Materials Database"}, "values": {"plasma_frequency_eV": 2.71, "rms_fermi_velocity_1e5_m_per_s": 3.22, "resistivity_times_mean_free_path_1e-16_ohm_m2": 28.8, "lowest_plasma_frequency_eV": 2.55, "highest_plasma_frequency_eV": 3.02, "resistivity_times_mean_free_path_along_best_axis_1e-16_ohm_m2": 18.9, "resistivity_times_mean_free_path_along_worst_axis_1e-16_ohm_m2": 39.1, "spin_polarisation_of_current_percent": 49}, "ground_state": {"method": "r²SCAN", "program": "dft", "energy_above_hull_meV_per_atom": 35, "magnetic_order": "ferromagnetic", "kind_of_order_is_decided_in_this_method": false}, "notes_on_the_results": {"notes": ["The plasma frequency is 2.55 eV in the ab plane and 3.02 along c, with a root mean square of 2.71.", "The resistivity times λ is 39.1 × 10⁻¹⁶ Ω m² in the ab plane and 18.9 along c, with a harmonic mean of 28.8.", "The mean plasma frequency is 2.34 eV for the majority spin and 1.37 eV for the minority spin, which add in squares. In these sums the two spins have 0.08 and 0.32 states per eV and atom, with root-mean-square velocities of 6.19 and 1.82 × 10⁵ m/s. With one relaxation time, the current's spin polarisation is 49%, in favour of the majority spin.", "The remaining notes are on the crystal's structure and ground state.", "The magnetic order is undecided, since the lowest states are too close to rank with confidence."]}, "run_times": {"this_property": ["r²SCAN single point with band energies, 3 runs (8 atoms, 784 k-points, spin-polarised): from 12 s (bands at 75 k-points) to 23 s (bands at 320 k-points) on 16 vCPUs (AMD EPYC), summing to 54 s.", "BoltzTraP2, band interpolation and Boltzmann transport, 2 runs (8 atoms, 15 bands): 13 s (168 irreducible k-points) and 16 s (75 irreducible k-points) on 4 vCPUs (AMD EPYC).", "Together these used 16 vCPU-minutes."]}}